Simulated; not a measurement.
{"formula": "MgMnF6", "space_group": "R-3", "property": "band gap and magnetic moments under pressure", "method": {"name": "r²SCAN+U (U = 1.7 eV on Mn), from cells of slightly less and more volume with the shape and atoms relaxed, at 0 K", "program": "our DFT code", "known_error": "In our tests of r²SCAN on nine mostly stiff crystals without moments, the gap's dE/d ln V was on average 1.0 eV from the measured one and its dE/dP 7 meV per GPa, though a soft crystal's error per GPa can be many times that, and those tests say nothing of a magnet's slopes."}, "notes": ["The remaining notes are on the crystal's structure and ground state.", "In our tests on five chlorides and bromides, the gap in r²SCAN with a U was up to 1.5 eV too narrow. We have tested no fluoride, whose gap may be several eV too narrow.", "r²SCAN+U can choose the wrong magnetic order, or give one to a crystal that really has none."], "caution": "The crystal's structure or ground state is in some doubt; see the notes after the results.", "values": {"gap_slope_with_pressure_meV_per_GPa": 44.1, "gap_slope_with_log_volume_eV": -1.23, "least_direct_gap_slope_with_log_volume_eV": -1.23, "log_moment_slope_with_log_volume": 0.01, "hydrostatic_bulk_modulus_GPa": 27.9}, "structure": {"cell": {"a": 4.965, "c": 13.161}, "sites": [["Mg", "3a", 0, 0, 0], ["Mn", "3b", 0, 0, 0.5], ["F", "18f", 0.0182, 0.3919, 0.2462]], "relaxed_in": "r²SCAN+U (U = 1.7 eV on Mn)", "starting_structure": "a calculated one from the Materials Project"}, "ground_state": {"method": "r²SCAN+U", "program": "our DFT code", "energy_above_hull_meV_per_atom": 0, "band_gap_eV": 3.56, "magnetic_order": "ferromagnetic", "kind_of_order_is_decided_in_this_method": false}, "repeats": [{"of": "a calculation under pressure", "report": ["This is VASP's calculation of the response to pressure, in r²SCAN+U, after the crystal was relaxed again.", "Under pressure: with 2% less and more volume (steps of 0.02 in ln V), and the shape and atoms relaxed, in the same magnetic order, the pressure changes by +0.62 and −0.50 GPa, which is a bulk modulus of 28.0 GPa.", "The r²SCAN+U gap changes by +24 meV when squeezed and by −25 meV when stretched, so dE/d ln V is −1.21 eV and dE/dP is 43.1 meV per GPa.", "The gap stays direct, so the least direct gap has the same slope.", "The integral of the spin density's size, which is 0.40 μB per atom, changes by −0.01% when squeezed and by +0.01% when stretched, so d ln m/d ln V is 0.00. The net moment doesn't change.", "To allow for noise, this repeat takes a kink 1.5 times as large as a first run would. It may leave a strained cell's shape less fully relaxed, and doesn't refine its search for the band edges."], "run_times": {"this_calculation": ["The learned potential PET-OMat, finite-difference Hessian to precondition DFT's relaxation, 4 runs (8 atoms): 9 to 10 s each on 4 vCPUs (AMD EPYC), summing to 39 s."]}}], "notes_on_the_results": {"notes": ["With 2% less and more volume (steps of 0.02 in ln V), and the shape and atoms relaxed, in the same magnetic order, the pressure changes by +0.60 and −0.52 GPa, which is a bulk modulus of 27.9 GPa. Each 1% of volume changes a by 0.51% and c by −0.02%.", "The r²SCAN+U gap changes by +24 meV when squeezed and by −25 meV when stretched, so dE/d ln V is −1.23 eV and dE/dP is 44.1 meV per GPa.", "The gap stays direct, so the least direct gap has nearly the same slope.", "The integral of the spin density's size, which is 0.41 μB per atom, changes by −0.02% when squeezed and by +0.01% when stretched, so d ln m/d ln V is 0.01. The net moment doesn't change.", "The remaining notes are on the crystal's structure and ground state.", "The magnetic order is undecided, since the lowest states are too close to rank with confidence.", "The gap depends on the order: in r²SCAN+U and on the same k-points, another state, with opposed spins and no net moment, has a gap that is 0.13 eV wider."]}, "run_times": {"this_property": ["Our DFT code, r²SCAN+U relaxation in a fixed cell, 5 runs (8 atoms, 432 k-points, spin-polarised): from 7 s (1 step) to 11 s (3 steps) on 16 vCPUs (AMD EPYC), summing to 47 s.", "Our DFT code, r²SCAN+U single point with band energies (8 atoms, 432 k-points, bands at 41 k-points, spin-polarised): 15 s on 4 vCPUs (AMD EPYC).", "Our DFT code, r²SCAN+U single point with band energies, 2 runs (8 atoms, 432 k-points, bands at 41 k-points, spin-polarised): 6 s each on 16 vCPUs (AMD EPYC).", "Together these used 17 vCPU-minutes."]}}